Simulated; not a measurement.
{"formula": "Pt9Ga3B4", "space_group": "P-62c", "property": "relaxed structure and formation energy", "method": {"name": "r²SCAN", "program": "our DFT code", "known_error": "On alloys and other crystals with few anions or none in our tests, it missed measured formation enthalpies by 0.05 eV per atom and volumes by 1.5% on average. Its competing phases and elements may have used one too. Put on one zero, their energies agreed within 0.13 meV per atom in nine of ten, but about one magnetic run in fifty ended in another state."}, "notes": ["A learned potential took the relaxation's first steps, and DFT finished it. No distortion of lower symmetry was looked for, except any that an order of spins or orbitals brings, so the crystal may be unstable against one.", "The values with spin–orbit coupling rest on a further run, with no atom moved. All the others leave it out. In our tests on six compounds, our DFT code and VASP differed by 0.01 eV per atom on average in the coupling's effect on the formation energy.", "The hull is built from a list of measured and predicted phases of these elements, in the same method. Most of those were relaxed by a learned potential and then loosely by DFT, which in a few left the potential's cell as it was.", "In our tests the cohesive energies of 22 transition metals missed by 0.4 eV per atom on average, and a compound carries its elements' errors in proportion.", "The states at the Fermi level are averaged over about 0.1 eV.", "A label such as Pt1 counts that element's sites, in the structure's order.", "Our list of phases has no other structure of this formula, so none was compared."], "structure": {"cell": {"a": 8.729, "c": 6.54}, "sites": [["Pt", "6h", 0.1852, 0.0073, 0.25], ["Pt", "12i", 0.1847, 0.7252, 0.0223], ["Ga", "6h", 0.4929, 0.0574, 0.25], ["B", "2c", "1/3", "2/3", 0.25], ["B", "6g", 0.8199, 0, 0]], "relaxed_in": "r²SCAN", "before_relaxation": {"source": "a measured one from the Crystallography Open Database", "space_group": "P-62c", "cell": {"a": 8.75, "c": 6.374}, "sites": [["Pt", "6h", 0.1849, 0.0071, 0.25], ["Pt", "12i", 0.1873, 0.7288, 0.0167], ["Ga", "6h", 0.4864, 0.043, 0.25], ["B", "2c", "1/3", "2/3", 0.25], ["B", "6g", 0.826, 0, 0]]}}, "values": {"formation_energy_eV_per_atom": -0.436, "energy_above_hull_meV_per_atom": 0, "cohesive_energy_eV_per_atom": 5.71, "band_gap_eV": 0.0, "states_at_fermi_level_per_eV_per_atom": 0.28, "unenhanced_sommerfeld_coefficient_mJ_per_K2_per_mol_of_atoms": 0.67, "density_g_per_cm3": 15.45, "volume_Å3_per_atom": 13.49, "magnetic_order": "none", "formation_energy_with_spin_orbit_eV_per_atom": -0.405, "band_gap_with_spin_orbit_eV": 0.0, "states_at_fermi_level_with_spin_orbit_per_eV_per_atom": 0.29, "dimensions_of_bonding": 3, "is_polar": false, "nearest_neighbours_Å": {"Pt–B": 2.15, "Pt–Ga": 2.5}, "neighbours": {"Pt1": "4 B (2 at 2.24 and 2 at 2.31 Å), 1 Ga at 2.50 Å and 6 Pt (2 at 2.75, 2 at 2.88 and 2 at 2.96 Å)", "Pt2": "2 B at 2.15 and 2.20 Å (141° apart), 4 Ga (3 at 2.50 to 2.78 and 1 at 3.17 Å) and 6 Pt at 2.80 to 2.98 Å", "Ga": "9 Pt (7 at 2.50 to 2.78 and 2 at 3.17 Å) and 1 B at 2.97 Å [2 more B at 3.54 Å]", "B1": "6 Pt at 2.20 Å [BPt₆ trigonal prism]", "B2": "6 Pt (2 at 2.15, 2 at 2.24 and 2 at 2.31 Å) [BPt₆ trigonal prism]"}, "shortest_distances_of_other_pairs_Å": {"Ga–Ga": 3.38}, "lowest_mixture_of_other_formulas": [{"formula": "Pt2B", "space_group": "Pnnm", "share_of_atoms": 0.562, "formation_energy_eV_per_atom": -0.285, "structure_is_by_analogy": true}, {"formula": "PtGa", "space_group": "P6_3/mmc", "share_of_atoms": 0.375, "formation_energy_eV_per_atom": -0.708, "structure_is_from": "Alexandria"}, {"formula": "B", "share_of_atoms": 0.062}], "energy_above_that_mixture_meV_per_atom": -10}, "measured": ["Measured at an unlisted temperature: a = 8.750 Å and c = 6.374 Å (Zeitschrift für Kristallographie 209, 151, 1994; COD 8103493). The relaxed volume is 2.1% larger. In the measured cell, the relaxed fractional coordinates put every atom within 0.11 Å of its measured place.", "Measured: volume 13.21 Å³/atom (diffraction)."], "notes_on_the_results": {"notes": ["The formation energy is relative to fcc Pt, α-Ga and α-rhombohedral B.", "The relaxed crystal is itself among the listed phases, one from the Materials Project, and the Materials Project or the COD lists a sample in its space group.", "No lower state came from starting with parallel spins."]}, "run_times": {"relaxation_and_ground_state": ["The learned potential PET-MAD, first guess at the structure, which DFT may not use (32 atoms): 20 s on 4 vCPUs (AMD EPYC).", "Our DFT code, r²SCAN single point, 2 runs (32 atoms): 45 s (96 k-points, light settings) and 71 s (36 k-points, spin-polarised) on 4 vCPUs (AMD EPYC).", "Our DFT code, r²SCAN single point, 3 runs (32 atoms): from 26 s (96 k-points, spin-polarised, light settings) to 42 s (288 k-points) on 16 vCPUs (AMD EPYC), summing to 1.7 min.", "Our DFT code, r²SCAN relaxation (32 atoms, 150 k-points, 6 steps): 45 s on 16 vCPUs (AMD EPYC).", "Our DFT code, r²SCAN single point with band energies (32 atoms, 150 k-points, bands at 68 k-points): 78 s on 16 vCPUs (AMD EPYC).", "Our DFT code, r²SCAN single point with density of states (32 atoms, 80 k-points, 640-point k-mesh for the density of states): 47 s on 16 vCPUs (AMD EPYC).", "Our DFT code, r²SCAN+SOC single point with density of states (32 atoms, 80 k-points, 640-point k-mesh for the density of states): 2.3 min on 16 vCPUs (AMD EPYC).", "Together these used 2.0 vCPU-hours."]}}